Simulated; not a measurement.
{"formula": "HoHSe", "space_group": "P-6m2", "property": "surface energy and band edges", "of": {"face": "(1 0 -1 0)", "terminations": ["Se, with Ho at 1.10 Å beneath it as cut", "H, with Ho at 1.10 Å beneath it as cut"]}, "method": {"name": "r²SCAN on a slab", "program": "our DFT code"}, "notes": ["The cut breaks 13.5 Ho–Se (2.93 Å) and 6.8 Ho–H (2.20 Å) bonds per nm², for the two new faces together.", "The slab's two sides differ, so its energy and stress are their means, and any pair of numbers is in the order of the terminations.", "The slab is bare and stoichiometric. A learned potential (PET-OMat) chose its cut.", "The remaining notes are on the crystal's structure and ground state.", "Ho is calculated as trivalent, with its 4f electrons held in the core, so their moment and levels are left out. Its PAW file is pslibrary's, regenerated with an added f projector that was set by agreement with VASP.", "The gap in r²SCAN is usually too narrow, but the 4f levels that are left out, above all Pr's and Tb's, can really lie inside a wide gap, and make the real one narrower still."], "caution": "Some of these results are doubtful; see the notes after them.", "structure": {"cell": {"a": 3.803, "c": 3.885}, "sites": [["Ho", "1a", 0, 0, 0], ["H", "1c", "1/3", "2/3", 0], ["Se", "1f", "2/3", "1/3", 0.5]], "relaxed_in": "r²SCAN", "starting_structure": "a calculated one from the Materials Project", "slab": {"atoms": 21, "thickness_A": 23.1, "surface_cell": {"a": 3.8, "b": 3.89, "gamma": 90.0}}}, "values": {"mean_surface_energy_J_per_m2": null, "ionisation_energy_eV": null, "electron_affinity_eV": null}, "ground_state": {"method": "r²SCAN", "program": "our DFT code", "energy_above_hull_meV_per_atom": 0, "magnetic_order_without_4f_moments": "none"}, "notes_on_the_results": {"notes": ["As cut, the slab has an electric field inside, from a polar cut or from charge that passes between its sides, and it wasn't relaxed. Another termination of this face needn't have one. Such a field tilts a slab's levels, and makes its energy depend on its thickness. So its figures are unreliable, and none is given as a value.", "The remaining notes are on the crystal's structure and ground state.", "Learned potentials relaxed some other structures of this formula and put them higher, and DFT didn't calculate them, so one may still be lower."], "on_the_method": {"known_error": "None applies, since it gives no value."}}, "run_times": {"this_property": ["The learned potential PET-OMat, first guess at the structure, which DFT may not use (3 atoms): 10 s on 4 vCPUs (Intel Xeon).", "The learned potential PET-OMat, screening and relaxations of candidate slabs, 4 runs (at most 128 atoms): from 31 s (1 face) to 2.1 min (12 faces) on 16 vCPUs, summing to 3.8 min.", "Our DFT code, r²SCAN relaxation in a fixed cell, 6 runs (cell with vacuum, 4 steps): from 14 s (36 atoms, 15 k-points) to 1.7 min (84 atoms, 6 k-points) on 16 vCPUs, summing to 4.2 min.", "Our DFT code, r²SCAN single point, 12 runs: from 7 s (3 atoms, 288 k-points) to 74 s (60 atoms, 3 k-points, cell with vacuum) on 4 vCPUs (Intel Xeon), summing to 6.0 min.", "Our DFT code, r²SCAN single point, 8 runs: from 14 s (36 atoms, 24 k-points, cell with vacuum) to 2.4 min (48 atoms, 80 k-points, cell with vacuum) on 16 vCPUs, summing to 7.0 min.", "Our DFT code, r²SCAN single point with band energies, 3 runs (cell with vacuum): from 31 s (36 atoms, 24 k-points, bands at 26 k-points) to 5.1 min (84 atoms, 8 k-points, bands at 18 k-points) on 16 vCPUs, summing to 6.7 min.", "Our DFT code, r²SCAN single point with band energies (3 atoms, 6×6×6 k-mesh, bands at 1 k-point): 5 s on 4 vCPUs (Intel Xeon).", "Our DFT code, HSE06 single point with band energies (3 atoms, 6×6×6 k-mesh, bands at 1 k-point): 20 s on 16 vCPUs (AMD EPYC).", "Our DFT code, HSE06 single point, 3 runs (cell with vacuum): from 4.3 min (24 atoms, 8 k-points) to 39 min (60 atoms, 3 k-points) on 16 vCPUs, summing to 51 min.", "Together these used 20 vCPU-hours.", "These runs were for 5 cuts of its faces together."]}}